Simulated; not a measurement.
{"formula": "C12H11N2O8V", "space_group": "P2_1/m", "property": "electric field gradients and quadrupole couplings", "method": {"name": "r²SCAN+rVV10", "program": "dft", "known_error": "In our tests on 74 crystals, 83 quadrupole couplings of various elements lay typically 10% from the measured ones, and within 25% four times in five, though small ones can be far off."}, "notes": ["The gradients are for atoms at rest. Vzz is the tensor's principal value of largest size. A coupling is the size of eQVzz/h, for the isotope's tabulated quadrupole moment Q (Stone, IAEA, INDC(NDS)-0833, 2021). A site's number counts its element's sites in the structure's order.", "Our tests had no ²H, and no ¹⁴N in a molecule. Where water or a CH₃, NH₃ or NH₄ group turns, a measured coupling is an average, and can be far smaller.", "The remaining notes are on the crystal's structure and ground state.", "In a crystal of molecules, the gap in r²SCAN+rVV10 was typically 35 to 45% narrower than by G₀W₀ in our tests."], "caution": "Some of these results are doubtful; see the notes after them.", "structure": {"cell": {"a": 7.766, "b": 6.222, "c": 13.812, "beta": 94.77}, "sites": [["N", "2e", 0.128, 0.25, 0.1122], ["N", "2e", 0.6703, 0.25, 0.6204], ["H", "2e", 0.0227, 0.25, 0.4452], ["H", "2e", 0.1003, 0.25, 0.6256], ["H", "2e", 0.197, 0.25, 0.8773], ["H", "2e", 0.4333, 0.25, 0.4275], ["H", "2e", 0.5041, 0.25, 0.9512], ["H", "2e", 0.5586, 0.25, 0.1326], ["H", "2e", 0.571, 0.25, 0.6687], ["H", "2e", 0.7153, 0.25, 0.3817], ["H", "2e", 0.859, 0.25, 0.7355], ["H", "4f", 0.356, 0.1268, 0.7474], ["V", "2e", 0.9224, 0.25, 0.2008], ["C", "2e", 0.0948, 0.25, 0.0164], ["C", "2e", 0.2274, 0.25, 0.9551], ["C", "2e", 0.2884, 0.25, 0.1533], ["C", "2e", 0.2888, 0.25, 0.2611], ["C", "2e", 0.397, 0.25, 0.997], ["C", "2e", 0.4288, 0.25, 0.0978], ["C", "2e", 0.6238, 0.25, 0.5243], ["C", "2e", 0.7518, 0.25, 0.459], ["C", "2e", 0.8373, 0.25, 0.6569], ["C", "2e", 0.9037, 0.25, 0.9895], ["C", "2e", 0.9227, 0.25, 0.4955], ["C", "2e", 0.9674, 0.25, 0.5957], ["O", "2e", 0.136, 0.25, 0.2911], ["O", "2e", 0.4249, 0.25, 0.3139], ["O", "2e", 0.4346, 0.25, 0.7493], ["O", "2e", 0.4561, 0.25, 0.5006], ["O", "2e", 0.8169, 0.25, 0.0666], ["O", "2e", 0.8397, 0.25, 0.9059], ["O", "4f", 0.1695, 0.5364, 0.7605]], "relaxed_in": "r²SCAN+rVV10", "starting_structure": "a measured one from the Crystallography Open Database"}, "values": {"sites": {"N1": {"Vzz_1e21_V_per_m2": -5.82, "asymmetry": 0.2, "isotope": "14N", "quadrupole_coupling_size_MHz": 2.88, "highest_NQR_line_MHz": 2.3}, "N2": {"Vzz_1e21_V_per_m2": 3.15, "asymmetry": 0.31, "isotope": "14N", "quadrupole_coupling_size_MHz": 1.56, "highest_NQR_line_MHz": 1.29}, "H1": {"Vzz_1e21_V_per_m2": 2.75, "asymmetry": 0.03, "isotope": "2H", "quadrupole_coupling_size_MHz": 0.19, "highest_NQR_line_MHz": 0.144}, "H2": {"Vzz_1e21_V_per_m2": 2.92, "asymmetry": 0.07, "isotope": "2H", "quadrupole_coupling_size_MHz": 0.202, "highest_NQR_line_MHz": 0.155}, "H3": {"Vzz_1e21_V_per_m2": 2.77, "asymmetry": 0.05, "isotope": "2H", "quadrupole_coupling_size_MHz": 0.192, "highest_NQR_line_MHz": 0.146}, "H4": {"Vzz_1e21_V_per_m2": 2.29, "asymmetry": 0.19, "isotope": "2H", "quadrupole_coupling_size_MHz": 0.158, "highest_NQR_line_MHz": 0.126}, "H5": {"Vzz_1e21_V_per_m2": 2.7, "asymmetry": 0.02, "isotope": "2H", "quadrupole_coupling_size_MHz": 0.187, "highest_NQR_line_MHz": 0.141}, "H6": {"Vzz_1e21_V_per_m2": 2.87, "asymmetry": 0.02, "isotope": "2H", "quadrupole_coupling_size_MHz": 0.198, "highest_NQR_line_MHz": 0.15}, "H7": {"Vzz_1e21_V_per_m2": 1.8, "asymmetry": 0.19, "isotope": "2H", "quadrupole_coupling_size_MHz": 0.125, "highest_NQR_line_MHz": 0.099}, "H8": {"Vzz_1e21_V_per_m2": 2.8, "asymmetry": 0.08, "isotope": "2H", "quadrupole_coupling_size_MHz": 0.193, "highest_NQR_line_MHz": 0.149}, "H9": {"Vzz_1e21_V_per_m2": 2.69, "asymmetry": 0.07, "isotope": "2H", "quadrupole_coupling_size_MHz": 0.186, "highest_NQR_line_MHz": 0.142}, "H10": {"Vzz_1e21_V_per_m2": 3.56, "asymmetry": 0.12, "isotope": "2H", "quadrupole_coupling_size_MHz": 0.246, "highest_NQR_line_MHz": 0.192}, "V": {"Vzz_1e21_V_per_m2": 6.11, "asymmetry": 0.05, "Vzz_axis": "at 90° to its shortest bond (to O)", "isotope": "51V", "quadrupole_coupling_size_MHz": 7.68, "highest_NQR_line_MHz": 1.65}, "C1": {"Vzz_1e21_V_per_m2": 2.35, "asymmetry": 0.98}, "C2": {"Vzz_1e21_V_per_m2": 3.96, "asymmetry": 0.28}, "C3": {"Vzz_1e21_V_per_m2": 2.34, "asymmetry": 0.94}, "C4": {"Vzz_1e21_V_per_m2": 3.48, "asymmetry": 0.53}, "C5": {"Vzz_1e21_V_per_m2": 4.24, "asymmetry": 0.16}, "C6": {"Vzz_1e21_V_per_m2": 3.84, "asymmetry": 0.22}, "C7": {"Vzz_1e21_V_per_m2": -2.74, "asymmetry": 0.42}, "C8": {"Vzz_1e21_V_per_m2": 2.2, "asymmetry": 0.62}, "C9": {"Vzz_1e21_V_per_m2": -3.51, "asymmetry": 0.65}, "C10": {"Vzz_1e21_V_per_m2": 3.22, "asymmetry": 0.67}, "C11": {"Vzz_1e21_V_per_m2": 4.38, "asymmetry": 0.06}, "C12": {"Vzz_1e21_V_per_m2": 2.58, "asymmetry": 0.18}, "O1": {"Vzz_1e21_V_per_m2": 10.8, "asymmetry": 0.65, "isotope": "17O", "quadrupole_coupling_size_MHz": 6.68, "highest_NQR_line_MHz": 1.87}, "O2": {"Vzz_1e21_V_per_m2": -12.8, "asymmetry": 0.36, "isotope": "17O", "quadrupole_coupling_size_MHz": 7.95, "highest_NQR_line_MHz": 2.33}, "O3": {"Vzz_1e21_V_per_m2": -13.4, "asymmetry": 0.79, "isotope": "17O", "quadrupole_coupling_size_MHz": 8.28, "highest_NQR_line_MHz": 2.27}, "O4": {"Vzz_1e21_V_per_m2": 14.2, "asymmetry": 0.41, "isotope": "17O", "quadrupole_coupling_size_MHz": 8.79, "highest_NQR_line_MHz": 2.56}, "O5": {"Vzz_1e21_V_per_m2": 11.4, "asymmetry": 0.48, "isotope": "17O", "quadrupole_coupling_size_MHz": 7.07, "highest_NQR_line_MHz": 2.04}, "O6": {"Vzz_1e21_V_per_m2": -14.6, "asymmetry": 0.04, "isotope": "17O", "quadrupole_coupling_size_MHz": 9.04, "highest_NQR_line_MHz": 2.71}, "O7": {"Vzz_1e21_V_per_m2": -3.96, "asymmetry": 0.96, "isotope": "17O", "quadrupole_coupling_size_MHz": 2.45, "highest_NQR_line_MHz": 0.652}}}, "ground_state": {"method": "r²SCAN+rVV10", "program": "dft", "energy_above_hull_meV_per_atom": 186, "magnetic_order": "none"}, "notes_on_the_results": {"notes": ["By Löwdin's projections, V's d orbitals hold 3.30 electrons, and dxy + dx²−y² − (dxz + dyz)/2 − dz² is +0.26, with z along the axis of Vzz. These counts move charge from anions to cations, so they compare only between sites with like neighbours, and to about 0.03 electron. A positive imbalance makes Vzz more positive, but uneven p orbitals, which aren't counted, often outweigh it.", "Where the asymmetry is near 1, Vzz's sign and axis say little."]}, "run_times": {"this_property": ["r²SCAN+rVV10 single point with electric field gradients (68 atoms, 60 k-points): 23 s on 16 vCPUs (AMD EPYC).", "r²SCAN+rVV10 single point (68 atoms, 60 k-points): 35 s on 16 vCPUs (AMD EPYC).", "Together these used 15 vCPU-minutes."]}}